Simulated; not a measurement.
{"formula": "Sc3GaO6", "space_group": "Cmc2_1", "property": "dielectric response", "method": {"name": "r²SCAN perturbation theory, at 0 K", "program": "dft", "known_error": "In our tests against measurements, in r²SCAN, electronic permittivities under 5, in transition metals' compounds, were typically 10% off (4 crystals), and static ones under 20 were 4% off (85, mostly measured at room temperature)."}, "notes": ["The indices and the reflectance, at normal incidence, hold well below the gap and above the vibrations, and the polarisability is by Clausius and Mossotti's relation. A single permittivity is a mean over directions, and the single index and the reflectance follow from the mean electronic permittivity. The principal indices are listed lowest first, and the birefringence is their spread.", "Tensors have x along a and y in the plane of a and b, and a Born tensor is that of the atom at its site's listed position, with a row for each direction of the field. An element's sites are numbered in the structure's order.", "The listed frequencies are harmonic, at Γ and transverse, with each degenerate set given once. Stability away from Γ wasn't calculated.", "The static permittivity is for a cell that keeps its shape, so it leaves out any part from a piezoelectric strain.", "The remaining notes are on the crystal's structure and ground state.", "The gap in r²SCAN is typically 20 to 30% too narrow, by our tests."], "caution": "The crystal's structure or ground state is in some doubt; see the notes after the results.", "structure": {"cell": {"a": 8.285, "b": 10.42, "c": 5.117}, "sites": [["Sc", "4a", 0, 0.0995, 0], ["Sc", "8b", 0.1929, 0.3967, 0.0573], ["Ga", "4a", 0, 0.3038, 0.5798], ["O", "4a", 0, 0.2844, 0.227], ["O", "4a", 0, 0.4625, 0.7453], ["O", "8b", 0.1617, 0.0236, 0.2779], ["O", "8b", 0.1639, 0.2288, 0.7737]], "relaxed_in": "r²SCAN", "starting_structure": "a calculated one from the Alexandria database"}, "values": {"static_permittivity": 16.9, "electronic_permittivity": 4.38, "ionic_permittivity": 12.5, "refractive_index": 2.09, "principal_refractive_indices": [2.07, 2.087, 2.121], "birefringence": 0.052, "reflectance_below_the_gap": 0.125, "electronic_polarisability_Å3_per_formula_unit": 14.0, "static_permittivity_tensor": [[17.5, 0, 0], [0, 16.6, 0], [0, 0, 16.5]], "electronic_permittivity_tensor": [[4.35, 0, 0], [0, 4.28, 0], [0, 0, 4.5]], "born_charges_e": [{"site": "Sc1", "mean": 3.71, "tensor": [[3.72, 0, 0], [0, 3.59, -0.18], [0, -0.23, 3.84]]}, {"site": "Sc2", "mean": 3.81, "tensor": [[3.93, 0.3, 0.15], [0.23, 3.75, -0.1], [0.1, -0.13, 3.74]]}, {"site": "Ga", "mean": 2.77, "tensor": [[2.54, 0, 0], [0, 2.7, -0.2], [0, -0.02, 3.08]]}, {"site": "O1", "mean": -2.3, "tensor": [[-2.13, 0, 0], [0, -2.26, 0.02], [0, 0.03, -2.51]]}, {"site": "O2", "mean": -2.27, "tensor": [[-2.3, 0, 0], [0, -2.38, 0.19], [0, 0.25, -2.13]]}, {"site": "O3", "mean": -2.49, "tensor": [[-2.59, -0.08, -0.37], [-0.04, -2.13, -0.18], [-0.25, -0.13, -2.74]]}, {"site": "O4", "mean": -2.28, "tensor": [[-2.25, 0.26, 0.16], [0.33, -2.45, -0.26], [0.3, -0.24, -2.14]]}], "infrared_active_frequencies_cm-1": [141, 157, 177, 180, 184, 207, 218, 221, 222, 231, 257, 259, 265, 306, 308, 315, 330, 337, 350, 371, 372, 385, 394, 399, 409, 412, 430, 431, 434, 454, 461, 463, 494, 516, 555, 593, 607, 629, 634, 639, 656, 677, 687, 718], "permittivity_that_each_adds": [0.27, 0.15, 0.53, 0.01, 0.0, 0.32, 0.35, 0.66, 0.41, 0.0, 0.13, 0.69, 0.03, 0.28, 0.81, 1.24, 0.25, 1.89, 0.62, 0.12, 0.32, 0.19, 1.53, 0.58, 0.09, 0.05, 0.11, 0.07, 0.01, 0.18, 0.0, 0.16, 0.04, 0.0, 0.0, 0.01, 0.11, 0.0, 0.01, 0.12, 0.08, 0.0, 0.04, 0.0], "other_optical_frequencies_cm-1": [108, 173, 187, 220, 253, 293, 347, 385, 401, 418, 473, 600, 648], "highest_polar_longitudinal_frequency_cm-1": 753}, "ground_state": {"method": "r²SCAN", "program": "dft", "energy_above_hull_meV_per_atom": 61, "magnetic_order": "none"}, "notes_on_the_results": {"notes": ["Of the 12.5 that the ions add to the mean permittivity, 1.89 comes from the vibration at 337 cm⁻¹ (kinetic energy 60% O and 39% Sc), 1.53 from that at 394 cm⁻¹ (57% O and 40% Sc) and 1.24 from that at 315 cm⁻¹ (80% O and 16% Sc). The lowest vibration that adds 0.1 or more is at 141 cm⁻¹ (64% Ga, 23% O and 13% Sc), and adds 0.27. The polar vibrations' mean frequency, weighted by what each adds and taken over inverse squares, is 282 cm⁻¹.", "The lowest optical vibration's kinetic energy is 55% Ga, 27% Sc and 17% O, and the highest one's 91% O.", "The remaining notes are on the crystal's structure and ground state.", "Another structure of this formula, one from Alexandria in space group R-3, lies 50 meV per atom below the crystal."]}, "run_times": {"this_property": ["r²SCAN DFPT Γ-point phonons, permittivity and Born charges with their ground state (20 atoms, 48 k-points, further k-points of its own for the field's response): 41 s on 16 vCPUs (AMD EPYC)."]}}